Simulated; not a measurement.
{"title": "SiF₄(g) → SiF₃* + F*, at neighbouring atoms of two dimers in one row (bare Si and bare Si) on otherwise H-covered Si(001)-2×1", "sort": "dissociative adsorption", "process": "epitaxy on Si from the vapour, or its doping, pretreatment or contamination", "equation": "SiF₄(g) → SiF₃* + F*", "surface": "H-covered Si(001)-2×1: rows of dimers, eight to a cell. Each dangling bond bears H, except at the reacting site. The site is neighbouring atoms of two dimers in one row (Si and Si), which are bare. What it costs to uncover a site isn't counted. In the equation, * marks a group on the surface.", "molecules": ["silicon tetrafluoride"], "series": [{"series": "dissociative adsorption, as the reaction changes (crystal: Si; face: (001)-2×1; cover of the other sites: H; at neighbouring atoms of two dimers in one row (bare Si and bare Si))", "what_changes": "the reaction", "here": "SiF₄(g) → SiF₃* + F*"}, {"series": "dissociative adsorption, as the site changes (reaction: SiF₄(g) → SiF₃* + F*; crystal: Si; face: (001)-2×1; cover of the other sites: H)", "what_changes": "the site", "here": "at neighbouring atoms of two dimers in one row (bare Si and bare Si)"}], "method": {"slab": "The slab has 7 atomic layers, and was built at the bulk's r²SCAN+rVV10 lattice constants. Its lowest two layers are held, as is the underside's ending of H. The top's reconstruction and cover were chosen, and weren't tested against others. For this record DFT relaxed all but the 64 held atoms of the slab's 158 (Si₁₁₂H₄₆), in a periodic cell of 15.37 by 15.37 Å at 90° (2.36 nm²) that is 25 Å high.", "dft": "Plane-wave PAW DFT in our DFT code, with a cutoff of 570 eV (around which the plane waves fade out), the single k-point (0.25, 0.25), Gaussian smearing of 0.02 eV and a dipole correction. Each gas is one molecule in a box, at the same cutoff. Structures were converged on r²SCAN+rVV10's own forces, to 0.03 eV/Å unless a doubt says otherwise, by our optimiser, in which a learned potential only chooses the next point. Each energy is then a single point with a search for lower electronic states, magnetic ones included. The values in HSE06-D3(BJ), rev-vdW-DF2, RPBE and ωB97M-V are such single points on r²SCAN+rVV10's structures, and not those methods' own minima or saddles. RPBE has no dispersion term, so can put a state that dispersion binds, as it does a large adsorbed molecule, far too high.", "search": "Paths were searched with the potential PET-MAD (PET-MAD-S 1.6, learned from r²SCAN without spin), with D3(BJ) added. From 2 choices of reacting atoms it relaxed 107 poses with the bonds half made, tried to climb from 16 of them to saddles, and drove the bonds from 10 other starts, and found 10 paths, repeats included. One of the lowest paths was then tried in DFT. Each saddle has a negative curvature in DFT, and was followed down on both sides. A lower path, or another reaction altogether, may exist. Any barrier between the gas and the path's start wasn't searched for in DFT.", "zero_point_terms": "They are harmonic, from the vibrations of 14 atoms at and around the reacting bonds, with all the others held. Each is for r²SCAN+rVV10's own states, and needn't suit a method whose value is between others."}, "known_errors": ["This sort of step missed our check against measurements. Against 3 measured activation energies of hydrides' and HCl's sticking on Si(001) and Ge(001), with zero-point terms added and the lowest of our mechanisms for each, r²SCAN+rVV10 was off by 0.33 eV on average (98% of their mean size), and too low in each. On the same structures the error was 0.26 eV (77%) in HSE06-D3(BJ), 0.21 eV (62%) in rev-vdW-DF2, 0.19 eV (57%) in RPBE. An apparent activation energy of sticking is only a rough measure of the saddle's energy from the gas.", "In 94 random steps of this kind, a second search with two to four times the tries found a path more than 0.1 eV lower, or one with no barrier, in 6, where barriers averaged 1.0 eV. Six slower ones hadn't ended, and neither search can find a mechanism that wasn't among its routes.", "On our structures, mostly of non-metals, VASP's single points repeated 133 of r²SCAN+rVV10's barriers to 0.008 eV on average (1% of their mean size), and 159 reaction energies to 0.012 eV (1%). A finer k-mesh moved such values by under 0.01 eV on average (under 1%), and by 0.17 eV at most.", "Energies are electronic ones, extrapolated to no smearing, with no zero-point, thermal or entropy terms and no spin–orbit coupling. They hold for this slab and coverage, and the slab's size wasn't varied for this case."], "reacting_bonds": {"site_and_mechanism": "SiF₃ goes to a surface Si atom and F to the other", "bonds_to_form": ["Si159–Si15", "F160–Si11"], "bonds_to_break": ["Si159–F160"]}, "outcome": "One saddle was found on the path.", "values": [{"quantity": "barrier", "definition": "The energy of the saddle less that of the path's start.", "eV": {"r²SCAN+rVV10": 0.49, "HSE06-D3(BJ)": 0.48, "rev-vdW-DF2": 0.23, "RPBE": 0.39, "ωB97M-V": 0.22}, "agreement": "The slab's 4 methods with dispersion span 0.27 eV, or 55% of r²SCAN+rVV10's value.", "zero_point_term_to_add_eV": {"r²SCAN+rVV10": -0.03}}, {"quantity": "saddle's energy from the gas", "definition": "The energy of the saddle less that of the reactants apart. It's negative where the saddle lies below the gas's level.", "eV": {"r²SCAN+rVV10": 0.23, "HSE06-D3(BJ)": 0.19, "rev-vdW-DF2": 0.02, "RPBE": 0.58, "ωB97M-V": -0.04}, "agreement": "The slab's 4 methods with dispersion disagree on the sign, and span 0.27 eV, or 117% of r²SCAN+rVV10's value. RPBE, without dispersion, has the same sign as r²SCAN+rVV10.", "zero_point_term_to_add_eV": {"r²SCAN+rVV10": -0.02}}, {"quantity": "reverse barrier", "definition": "The energy of the saddle less that of the path's end.", "eV": {"r²SCAN+rVV10": 2.28, "HSE06-D3(BJ)": 2.34, "rev-vdW-DF2": 2.13, "RPBE": 2.27, "ωB97M-V": 2.34}, "agreement": "The slab's 4 methods with dispersion span 0.21 eV, or 9% of r²SCAN+rVV10's value.", "zero_point_term_to_add_eV": {"r²SCAN+rVV10": -0.03}}, {"quantity": "largest rise", "definition": "Each method's own largest rise from one state to a later one, between the reactants and the products, among the states that it calculated. In r²SCAN+rVV10 it's from the path's start to the saddle.", "eV": {"r²SCAN+rVV10": 0.49, "HSE06-D3(BJ)": 0.48, "rev-vdW-DF2": 0.23, "RPBE": 0.58, "ωB97M-V": 0.22}, "agreement": "The slab's 4 methods with dispersion span 0.27 eV, or 55% of r²SCAN+rVV10's value.", "zero_point_term_to_add_eV": {"r²SCAN+rVV10": -0.03}}, {"quantity": "adsorption energy", "definition": "The energy of the path's start less that of the reactants apart. It's negative where the gas binds, before it reacts. Only places near the reacting sites were searched.", "eV": {"r²SCAN+rVV10": -0.26, "HSE06-D3(BJ)": -0.29, "rev-vdW-DF2": -0.22, "RPBE": 0.19, "ωB97M-V": -0.26}, "agreement": "The slab's 4 methods with dispersion agree on the sign, and span 0.07 eV, or 27% of r²SCAN+rVV10's value. RPBE, without dispersion, has the opposite sign to r²SCAN+rVV10.", "zero_point_term_to_add_eV": {"r²SCAN+rVV10": 0.01}}, {"quantity": "reaction energy", "definition": "The energy of the path's end less that of the reactants apart. It's negative where the step releases energy. The product is the minimum in which this path ends, and may not be the lowest.", "eV": {"r²SCAN+rVV10": -2.05, "HSE06-D3(BJ)": -2.15, "rev-vdW-DF2": -2.11, "RPBE": -1.69, "ωB97M-V": -2.39}, "agreement": "The slab's 4 methods with dispersion agree on the sign, and span 0.34 eV, or 17% of r²SCAN+rVV10's value. RPBE, without dispersion, has the same sign as r²SCAN+rVV10.", "zero_point_term_to_add_eV": {"r²SCAN+rVV10": 0.02}}], "rate_constants": {"about": "log₁₀ of rates in s⁻¹ over one saddle at one site, by harmonic transition-state theory. Each takes its method's energies, and r²SCAN+rVV10's quantum vibrations of the atoms that the zero-point terms cover, with those under 50 cm⁻¹ raised to that. The spread is that of the methods with dispersion. It isn't the whole error, since tunnelling, other paths, anharmonic motion and the other atoms' entropy are left out. None is given where a barrier is too low for the theory, or from a molecule that the method binds by under 3kT. They haven't been checked against measurements, and aren't rates of growth or etching.", "tables": [{"of": "From the gas over the saddle. It's for a free site and an ideal gas at 1 Torr, and holds while adsorbed molecules mostly desorb again. None is given where they would mostly fill the site.", "rates": [{"celsius": 400, "log10_per_second": {"r²SCAN+rVV10": 0.1, "HSE06-D3(BJ)": 0.4, "rev-vdW-DF2": 1.7, "RPBE": -2.5, "ωB97M-V": 2.2}, "spread_in_decades": 2.1}, {"celsius": 600, "log10_per_second": {"r²SCAN+rVV10": 0.7, "HSE06-D3(BJ)": 1.0, "rev-vdW-DF2": 2.0, "RPBE": -1.3, "ωB97M-V": 2.3}, "spread_in_decades": 1.6}, {"celsius": 800, "log10_per_second": {"r²SCAN+rVV10": 1.1, "HSE06-D3(BJ)": 1.3, "rev-vdW-DF2": 2.1, "RPBE": -0.5, "ωB97M-V": 2.4}, "spread_in_decades": 1.3}, {"celsius": 1000, "log10_per_second": {"r²SCAN+rVV10": 1.4, "HSE06-D3(BJ)": 1.6, "rev-vdW-DF2": 2.3, "RPBE": 0.1, "ωB97M-V": 2.5}, "spread_in_decades": 1.1}]}, {"of": "From the path's start over the saddle. The molecule can desorb instead, so this doesn't rank gases by how readily they react.", "rates": [{"celsius": 400, "log10_per_second": {"r²SCAN+rVV10": 8.3, "HSE06-D3(BJ)": 8.4, "rev-vdW-DF2": 10.2, "RPBE": null, "ωB97M-V": 10.4}, "spread_in_decades": 2.1}, {"celsius": 600, "log10_per_second": {"r²SCAN+rVV10": 9.1, "HSE06-D3(BJ)": 9.2, "rev-vdW-DF2": null, "RPBE": null, "ωB97M-V": 10.7}}, {"celsius": 800, "log10_per_second": {"r²SCAN+rVV10": null, "HSE06-D3(BJ)": 9.7, "rev-vdW-DF2": null, "RPBE": null, "ωB97M-V": null}}]}, {"of": "Backwards from the path's end over the saddle.", "rates": [{"celsius": 400, "log10_per_second": {"r²SCAN+rVV10": -4.3, "HSE06-D3(BJ)": -4.7, "rev-vdW-DF2": -3.1, "RPBE": -4.2, "ωB97M-V": -4.7}, "spread_in_decades": 1.6}, {"celsius": 600, "log10_per_second": {"r²SCAN+rVV10": -0.4, "HSE06-D3(BJ)": -0.7, "rev-vdW-DF2": 0.5, "RPBE": -0.3, "ωB97M-V": -0.7}, "spread_in_decades": 1.2}, {"celsius": 800, "log10_per_second": {"r²SCAN+rVV10": 2.1, "HSE06-D3(BJ)": 1.8, "rev-vdW-DF2": 2.8, "RPBE": 2.1, "ωB97M-V": 1.8}, "spread_in_decades": 1.0}, {"celsius": 1000, "log10_per_second": {"r²SCAN+rVV10": 3.8, "HSE06-D3(BJ)": 3.5, "rev-vdW-DF2": 4.4, "RPBE": 3.8, "ωB97M-V": 3.5}, "spread_in_decades": 0.9}]}]}, "notes": ["HSE06-D3(BJ)'s values are less sure, since the program warned of the saddle (dispersion reference change)."], "states": {"about": "All of these are r²SCAN+rVV10's, unless a key names another method. An atom's number is its place in the cell, and a bonded neighbour is any atom within about 1.3 times the sum of the covalent radii, which at a saddle can be a mere contact. Energies count from the surface before the step, with any arriving gas far away. An imaginary wavenumber is from DFT's curvature along a direction that the optimiser's model gave, so its size is a lower limit. Stiff vibrations are the harmonic ones above 1300 cm⁻¹, of the atoms around the reacting bonds alone. Bader's charges are left out where their basins were doubtful, and on a slab with covalent bonds between like atoms, where their signs can mislead. Löwdin's are on another scale, and are too positive by the electrons that their orbitals miss, as their mean shows. Atoms' moments are Hirshfeld's. A slab's gap and edges are those of the whole thin slab at its k-points, surface states and underside included, so they aren't the material's own. Those points omit Γ, so they can overstate even the slab's gap, and serve only to compare states. Where a molecule has no bound empty level, its LUMO is a state of its box. The dipole is the whole cell's, and is positive where its positive end is on top.", "in_order": [{"state": "the surface before the step", "is": "a minimum", "stiff_vibrations_per_cm": [2157, 2160], "bonded_neighbours_Å": {"Si11": "Si27 2.34, Si23 2.34, Si12 2.40", "Si15": "Si31 2.34, Si27 2.34, Si16 2.40"}, "loewdin_charges_e": {"Si11": 0.03, "Si15": 0.02, "mean of all atoms": 0.04}, "moments_muB": {"cell": 0.0, "Si15": -0.57, "Si11": 0.57}, "gap_eV": {"r²SCAN+rVV10": 1.24, "HSE06-D3(BJ)": 1.55}, "band_edges_from_the_vacuum_eV": {"r²SCAN+rVV10": {"highest_filled": -5.13, "lowest_empty": -3.89}, "HSE06-D3(BJ)": {"highest_filled": -5.3, "lowest_empty": -3.74}}, "dipole_e_Å": 0.19}, {"state": "the arriving gas", "is": "a molecule of SiF₄", "lengths_Å": {"Si159–F160": 1.56}, "bonded_neighbours_Å": {"Si159": "F163 1.56, F162 1.56, F161 1.56, F160 1.56", "F160": "Si159 1.56"}, "loewdin_charges_e": {"Si159": 2.19, "F160": -0.47, "mean of all atoms": 0.06}, "homo_lumo_gap_eV": {"r²SCAN+rVV10": 10.54, "HSE06-D3(BJ)": 11.55}}, {"state": "the path's start", "is": "a minimum", "energy_eV": -0.26, "lengths_Å": {"Si159–Si15": 3.79, "F160–Si11": 4.13, "Si159–F160": 1.56}, "stiff_vibrations_per_cm": [2159, 2161], "bonded_neighbours_Å": {"Si11": "Si27 2.34, Si23 2.34, Si12 2.40", "Si15": "Si31 2.34, Si27 2.34, Si16 2.39", "Si159": "F162 1.56, F160 1.56, F163 1.56, F161 1.56", "F160": "Si159 1.56"}, "loewdin_charges_e": {"Si11": 0.02, "Si15": 0.01, "Si159": 2.15, "F160": -0.46, "mean of all atoms": 0.04}, "moments_muB": {"cell": 0.0, "Si11": 0.56, "Si15": -0.53}, "gap_eV": {"r²SCAN+rVV10": 1.23, "HSE06-D3(BJ)": 1.55}, "dipole_e_Å": 0.17}, {"state": "the saddle", "is": "a saddle", "energy_eV": 0.23, "lengths_Å": {"Si159–Si15": 2.57, "F160–Si11": 2.42, "Si159–F160": 1.66}, "angles_deg": {"F160–Si159–Si15": 87, "Si159–F160–Si11": 133}, "imaginary_wavenumber_per_cm": 83, "stiff_vibrations_per_cm": [2159, 2179], "bonded_neighbours_Å": {"Si11": "Si27 2.31, Si23 2.34, Si12 2.39", "Si15": "Si27 2.36, Si31 2.39, Si16 2.41, Si159 2.57", "Si159": "F163 1.60, F162 1.61, F161 1.62, F160 1.66, Si15 2.57", "F160": "Si159 1.66"}, "loewdin_charges_e": {"Si11": 0.37, "Si15": -0.11, "Si159": 1.88, "F160": -0.47, "mean of all atoms": 0.04}, "gap_eV": {"r²SCAN+rVV10": 1.23, "HSE06-D3(BJ)": 1.71}, "dipole_e_Å": -0.47}, {"state": "the path's end", "is": "a minimum", "energy_eV": -2.05, "lengths_Å": {"Si159–Si15": 2.32, "F160–Si11": 1.61, "Si159–F160": 3.68}, "stiff_vibrations_per_cm": [2163, 2166], "bonded_neighbours_Å": {"Si11": "F160 1.61, Si27 2.35, Si23 2.36, Si12 2.41", "Si15": "Si159 2.32, Si27 2.36, Si31 2.36, Si16 2.41", "Si159": "F162 1.58, F163 1.58, F161 1.58, Si15 2.32", "F160": "Si11 1.61"}, "loewdin_charges_e": {"Si11": 0.69, "Si15": -0.09, "Si159": 1.71, "F160": -0.47, "mean of all atoms": 0.04}, "gap_eV": {"r²SCAN+rVV10": 1.95, "HSE06-D3(BJ)": 2.41}, "dipole_e_Å": -0.18}]}, "structures": {"about": "Positions in Å of the reacting groups and the atoms that hold them, with the vacuum along +z. The slab is periodic in its plane, so two bonded atoms may be printed a cell apart. The minima and saddles are r²SCAN+rVV10's.", "the path's start": "Si11 8.43 7.68 14.93; Si12 10.83 7.68 14.99; Si15 8.44 11.54 14.91; Si16 10.84 11.54 14.98; Si23 7.79 5.76 13.76; Si27 7.77 9.61 13.78; Si31 7.79 13.47 13.76; Si159 6.17 10.49 17.76; F160 7.60 10.05 18.22; F161 5.79 9.73 16.45; F162 5.14 10.12 18.88; F163 6.14 12.03 17.53", "the saddle": "Si11 8.52 7.77 14.60; Si12 10.89 7.71 14.95; Si15 8.38 11.44 15.14; Si16 10.78 11.52 15.00; Si23 7.74 5.73 13.80; Si27 7.81 9.73 13.62; Si31 7.80 13.36 13.85; Si159 7.31 10.25 17.16; F160 8.17 8.90 16.72; F161 5.94 10.45 16.33; F162 6.60 9.48 18.38; F163 8.05 11.33 18.10", "the path's end": "Si11 8.42 7.69 14.96; Si12 10.83 7.69 14.99; Si15 8.42 11.52 14.94; Si16 10.83 11.53 14.98; Si23 7.79 5.76 13.77; Si27 7.80 9.60 13.73; Si31 7.79 13.46 13.76; Si159 7.47 11.34 17.05; F160 7.84 7.73 16.46; F161 6.14 10.50 16.99; F162 8.43 10.63 18.09; F163 7.08 12.74 17.68"}, "run_times": ["relaxations with the learned potential PET-MAD and D3(BJ) (158 atoms): 51 s on 8 vCPUs (AMD EPYC).", "r²SCAN+rVV10 relaxation in our DFT code, with the learned potential PET-MAD choosing the steps, 6 runs (158 to 163 atoms): 43 to 1,515 s each on 16 vCPUs (AMD EPYC, Intel Xeon).", "r²SCAN+rVV10 single point in our DFT code, with a search for lower electronic states, 9 runs (158 to 163 atoms): 205 to 1,022 s each on 16 vCPUs (AMD EPYC, Intel Xeon).", "search for the step's paths with the learned potential PET-MAD and D3(BJ) (163 atoms): 3,621 s on 16 vCPUs (AMD EPYC).", "r²SCAN+rVV10 relaxation of a molecule in our DFT code, with the learned potential PET-MAD choosing the steps (5 atoms): 40 s on 8 vCPUs (Intel Xeon).", "r²SCAN+rVV10 single point of a molecule in our DFT code, with a search for lower electronic states (5 atoms): 40 s on 8 vCPUs (Intel Xeon).", "r²SCAN+rVV10 search for saddles and their ends in our DFT code, with the learned potential PET-MAD choosing the steps (163 atoms): 1,622 s on 16 vCPUs (AMD EPYC).", "rev-vdW-DF2 single point of a molecule in our DFT code, with a search for lower electronic states (5 atoms): 17 s on 8 vCPUs (Intel Xeon).", "RPBE single point of a molecule in our DFT code, with a search for lower electronic states (5 atoms): 15 s on 8 vCPUs (AMD EPYC 9755).", "HSE06-D3(BJ) single point of a molecule in our DFT code, with a search for lower electronic states (5 atoms): 32 s on 8 vCPUs (AMD EPYC 9755).", "ωB97M-V single point of a molecule in our DFT code, with a search for lower electronic states (5 atoms): 100 s on 8 vCPUs (AMD EPYC 9755).", "rev-vdW-DF2 single point in our DFT code, with a search for lower electronic states (158 atoms): 170 s on 16 vCPUs (Intel Xeon).", "RPBE single point in our DFT code, with a search for lower electronic states (158 atoms): 219 s on 16 vCPUs (Intel Xeon).", "HSE06-D3(BJ) single point in our DFT code, with a search for lower electronic states (158 atoms): 27 s on one H100.", "ωB97M-V single point in our DFT code, with a search for lower electronic states (158 atoms): 98 s on one H100.", "rev-vdW-DF2 single points on 3 structures in our DFT code, with a search for lower electronic states (163 atoms): 1,229 s on 16 vCPUs (Intel Xeon).", "RPBE single points on 3 structures in our DFT code, with a search for lower electronic states (163 atoms): 296 s on 16 vCPUs (AMD EPYC).", "HSE06-D3(BJ) single points on 3 structures in our DFT code, with a search for lower electronic states (163 atoms): 70 s on one H100.", "ωB97M-V single points on 3 structures in our DFT code, with a search for lower electronic states (163 atoms): 256 s on one H100.", "r²SCAN+rVV10 force constants by finite differences in our DFT code, 4 runs (158 to 163 atoms): 3,081 to 6,763 s each on 16 vCPUs (AMD EPYC 9755, Intel Xeon).", "r²SCAN+rVV10 force constants by finite differences in our DFT code (5 atoms): 202 s on 8 vCPUs (AMD EPYC 9755)."]}